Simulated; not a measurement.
{"formula": "CdS", "space_group": "F-43m", "property": "the elastic constants, and the bulk, shear and Young's moduli", "method": {"name": "small strains, starting from the crystal as relaxed in MS2", "program": "VASP 6.6.1", "run_in": "MS2", "as_run": ["VASP strained the relaxed crystal, in MS2."], "in_general": "The cell is strained slightly along each independent direction, its atoms are relaxed, and the elastic constants are read from the stresses, in the ground state's own method and magnetic order. The moduli are Hill's means for a dense polycrystal at 0 K. They say how a perfect crystal gives at first, and nothing of when it yields or breaks. Our DFT code, VASP or ABINIT gives the forces and stresses, and our own scripts fit the constants to them. Outside our DFT code they also relax the atoms, and they correct VASP's stress for its cutoff."}, "notes": ["VASP strained the relaxed crystal, in MS2."], "values": {"bulk_modulus_in_GPa": 60, "shear_modulus_in_GPa": 17, "Young's_modulus_in_GPa": 47}, "structure": {"cell": {"a": 5.867}, "sites": [["Cd", "4a", 0, 0, 0], ["S", "4c", 0.25, 0.25, 0.25]], "relaxed_in": "MS2", "starting_structure": "a measured one from the Crystallography Open Database"}, "notes_on_the_results": {"notes": ["Elastic constants in GPa (atoms relaxed under strains of about 1%): C₁₁ = 72.6, C₁₂ = 54.0, C₄₄ = 25.5.", "A polycrystal, by Hill's mean: bulk modulus 60.2 GPa, shear modulus 17.0 GPa, Young's modulus 46.6 GPa, Poisson's ratio 0.37."]}, "run_times": {"this_calculation": ["The learned potential PET-OMat, finite-difference Hessian to precondition DFT's relaxation, 2 runs (2 atoms): 9 to 10 s each on 4 vCPUs (Intel Xeon).", "VASP, MS2 relaxation in a fixed cell for the elastic constants, 2 runs (2 atoms, 7×7×7 k-mesh, 2 steps): 46 to 58 s each on 4 vCPUs (Intel Xeon).", "Together these used 8.2 vCPU-minutes."]}}